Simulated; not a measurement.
{"formula": "NH4TiOF3", "space_group": "Pma2", "property": "refractive index and optical absorption", "method": {"name": "r²SCAN+rVV10 by independent particles, moved to HSE06's gap, without excitons, local fields, phonons or spin–orbit coupling", "program": "dft", "known_error": "In our tests on 54 crystals with direct gaps over 1.2 eV, it missed the refractive index measured below the gap by 3% on average, while Abbe numbers were about a quarter too high, and absorption near the edge was often only half the measured."}, "notes": ["Local fields would lower the index and the absorption most for light polarised perpendicular to its layers. In our tests on four layered semiconductors, that index less the one within the layers was 0.2 to 0.6 too high, so a large birefringence may be half the real one, and a small one many times too small or of the wrong sign.", "The onsets share the error of HSE06's gap. In our tests on 35 oxides of early transition metals to which it gave over 4 eV, HSE06's gap was always wider than the measured one, mostly an edge of absorption, by 1.0 eV on average.", "Coordinates of k are in the reciprocal axes of the conventional cell.", "The remaining notes are on the crystal's structure and ground state.", "In a wide-gap oxide of Ti, V, Nb, Ta, Mo or W, the gap in r²SCAN+rVV10 is typically 0 to 15% below the measured edge of absorption, by our tests."], "values": {"refractive_index_at_long_wavelengths": 1.74, "electronic_permittivity": 3.03, "refractive_index_at_589_nm": 1.78, "refractive_index_at_589_nm_by_polarisation": {"along a": 2.03, "along b": 1.69, "along c": 1.6}, "birefringence_at_long_wavelengths": 0.368, "birefringence_at_589_nm": 0.429, "abbe_number": 24, "onset_of_direct_absorption_at_1_per_μm_eV": 4.57, "onset_above_band_gap_eV": 0.01, "onset_of_direct_absorption_at_10_per_μm_eV": 4.57, "direct_absorption_at_589_nm_per_μm": 0, "efficiency_of_an_ideal_solar_cell_0.5_μm_thick_by_direct_absorption_percent": 0.0}, "structure": {"cell": {"a": 7.245, "b": 6.237, "c": 3.904}, "sites": [["N", "2c", 0.25, 0.4238, 0], ["H", "2c", 0.25, 0.291, 0.1622], ["H", "2c", 0.25, 0.5604, 0.1455], ["H", "4d", 0.1369, 0.4195, 0.8425], ["Ti", "2a", 0, 0, 0.4992], ["O", "2c", 0.25, 0.07, 0.4602], ["F", "2a", 0, 0, 0.9923], ["F", "4d", 0.0534, 0.705, 0.52]], "relaxed_in": "r²SCAN+rVV10", "starting_structure": "a calculated one from the Open Quantum Materials Database"}, "ground_state": {"method": "r²SCAN+rVV10", "program": "dft", "energy_above_hull_meV_per_atom": 44, "magnetic_order": "none"}, "notes_on_the_results": {"notes": ["Every transition is moved up by 1.15 eV, which makes the least direct gap 4.57 eV, as in HSE06. That is also its band gap, to within 0.02 eV.", "The transition across r²SCAN+rVV10's least direct gap, at a point near k = (0.08, 0.5, 0), is allowed: its Kane energy 2|p|²/m is 1.83 eV, as a mean over polarisations (5.4 along a, 0.00 along b and 0.08 along c).", "Some polarisation reaches 1 per μm at 4.57 eV, and at 5.14 eV all of them do, a spread of 0.57 eV. By axis, it is first reached at 4.57 eV along a, 5.14 eV along b and 4.59 eV along c.", "Up to 12 eV, the mean ε₂, smoothed, has 5 peaks, of which the lowest in energy and the most prominent are 5.1 at 5.5 eV, 2.5 at 7.2 eV, 2.3 at 8.3 eV and 2.7 at 10.8 eV."]}, "run_times": {"this_property": ["HSE06 single point with band energies (20 atoms, 45 k-points, bands at 10 k-points): 26 s on 16 vCPUs (AMD EPYC).", "r²SCAN+rVV10 single point with independent-particle optics, 2 runs (20 atoms, 90 k-points): 27 s (1 k-point for the optics, 38 empty bands) and 4.1 min (56 empty bands) on 4 vCPUs (AMD EPYC).", "Together these used 25 vCPU-minutes."]}}